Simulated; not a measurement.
{"material": "amorphous C₆₁H₃₉ at 1.629 g/cm³", "nominal_atomic_percent": {"C": 61.0, "H": 39.0}, "how_its_cells_were_made": "Learned potentials (NEPs) cooled 6 melts of about 138 atoms (starting temperature 4000 K) at 8.8 to 140 K/ps, at the stated density. Of several coolings of each, the amorphous one of lowest energy was annealed by the learned potential PET-MAD. The amorphous ones were 6 from NEP89. VASP, in r²SCAN+rVV10 without spin, then relaxed each glass's atoms at 0 K. Springs hindered gas molecules from forming while it was hot. The density is an input. So fast a quench leaves far more dangling bonds than a real film has, and the composition may really crystallise or unmix.", "remarks": ["Some of these results are doubtful; see the notes after them."], "cell": "Number 1 of 5. One cell's values scatter about the glass's.", "atoms_in_the_cell": {"C": 84, "H": 54}, "structure": {"method": "A learned potential's quench, last relaxed in r²SCAN+rVV10 by our DFT code.", "cubic_cell_side_angstrom": 10.272, "positions_angstrom": {"C": [[5.81, 4.8, 0.55], [7.99, 3.43, 0.44], [4.58, 4.21, 5.07], [0.04, 7.37, 9.85], [7.45, 0.24, 6.39], [5.01, 4.85, 6.38], [9.99, 0.13, 8.27], [4.21, 2.87, 5.07], [7.89, 7.94, 0.35], [2.19, 10.08, 0.58], [7.14, 4.39, 1.22], [2.35, 8.59, 2.86], [8.32, 7.18, 5.6], [7.25, 6.7, 0.58], [1.67, 4.05, 0.94], [2.6, 6.75, 6.02], [9.71, 1.58, 8.38], [7.79, 1.62, 6.57], [2.88, 0.29, 5.51], [4.99, 0.47, 8.71], [9.28, 9.41, 7.6], [10.15, 0.02, 4.11], [6.06, 6.2, 0.12], [0.24, 2.43, 9.16], [0.39, 0.97, 5.13], [7.87, 5.71, 1.51], [0.38, 4.34, 7.75], [6.74, 0.6, 2.24], [6.64, 1.86, 1.73], [7.81, 3.8, 5.2], [0.74, 4.81, 10.25], [0.08, 5.72, 7.23], [1.79, 6.39, 3.85], [3.82, 0.93, 6.51], [8.0, 3.29, 8.31], [3.97, 5.23, 7.5], [3.98, 1.94, 3.84], [2.53, 7.99, 5.34], [4.24, 2.23, 6.33], [1.14, 8.44, 9.48], [0.78, 9.9, 9.06], [8.67, 4.01, 9.45], [8.67, 0.99, 1.05], [8.11, 9.4, 6.8], [1.31, 1.91, 9.93], [4.17, 0.06, 7.53], [5.09, 4.2, 9.64], [2.93, 9.14, 5.97], [1.95, 7.96, 1.61], [3.42, 2.56, 2.66], [9.22, 8.18, 0.23], [5.0, 7.76, 8.75], [7.84, 2.16, 0.95], [9.78, 7.17, 5.28], [4.83, 5.03, 3.85], [2.19, 7.73, 3.96], [1.16, 4.39, 2.34], [5.75, 10.17, 3.01], [1.91, 8.74, 0.47], [1.45, 6.63, 1.5], [2.78, 9.98, 2.91], [3.99, 7.78, 7.67], [2.77, 1.9, 1.66], [1.57, 1.05, 5.72], [7.45, 2.41, 5.51], [1.94, 2.6, 0.69], [8.05, 0.1, 1.86], [3.43, 6.6, 7.13], [7.62, 8.13, 6.23], [2.67, 0.45, 1.73], [8.5, 2.16, 7.77], [1.74, 5.79, 5.23], [4.86, 0.67, 3.93], [0.74, 6.17, 0.27], [4.69, 5.24, 8.82], [1.44, 5.8, 2.63], [5.23, 6.46, 9.31], [3.4, 0.43, 4.09], [1.52, 0.5, 9.82], [10.22, 3.95, 9.21], [3.67, 9.04, 7.16], [5.73, 8.83, 3.12], [0.23, 5.88, 5.72], [0.52, 3.51, 3.11]], "H": [[2.05, 4.74, 5.28], [6.44, 8.21, 2.58], [5.33, 0.73, 4.9], [5.04, 4.85, 1.34], [7.7, 6.02, 2.55], [9.86, 7.26, 4.19], [4.69, 8.44, 9.56], [1.8, 8.01, 8.72], [9.69, 0.93, 0.71], [4.71, 2.72, 7.16], [3.19, 4.47, 7.49], [5.96, 8.18, 8.4], [0.44, 9.37, 4.08], [3.92, 5.5, 3.44], [5.92, 10.18, 8.81], [5.01, 8.32, 3.75], [6.53, 8.04, 6.21], [8.43, 3.82, 4.29], [0.35, 2.5, 2.78], [3.37, 3.63, 2.68], [1.67, 1.84, 6.47], [6.92, 4.37, 4.94], [8.31, 4.3, 6.01], [1.46, 4.16, 7.74], [5.73, 4.19, 6.86], [9.47, 9.22, 0.29], [5.51, 5.86, 4.07], [6.67, 0.06, 5.66], [5.27, 4.43, 3.06], [9.1, 10.07, 4.31], [4.73, 3.18, 9.6], [0.18, 3.76, 4.1], [7.06, 3.7, 7.97], [10.22, 3.62, 7.06], [9.71, 8.43, 7.73], [4.44, 0.35, 9.65], [8.47, 9.46, 2.26], [7.75, 6.36, 5.18], [5.56, 5.77, 6.15], [8.95, 5.63, 1.4], [2.65, 4.55, 0.86], [0.0, 8.04, 5.71], [6.94, 3.93, 2.18], [9.99, 5.05, 5.23], [6.93, 1.9, 4.7], [9.32, 5.98, 7.47], [0.73, 6.46, 7.69], [9.85, 6.98, 8.95], [10.19, 0.46, 3.11], [5.73, 2.44, 1.75], [8.37, 5.06, 9.41], [7.26, 8.83, 0.38], [9.94, 1.71, 5.45], [5.28, 1.52, 8.62]]}}, "density": {"method": "It's an input.", "g_per_cm3": 1.63}, "pressure": {"method": "The static pressure at that density, in r²SCAN+rVV10 by our DFT code.", "known_error": "It was within 1.5 GPa of VASP's in 19 films. It depends on the quench, and isn't a prediction of a deposited film's stress.", "gpa": 1.5}, "thermal_conductivity": {"method": "Calculated by the harmonic theory of Allen and Feldman, in r²SCAN+rVV10 without spin, by our plane-wave PAW DFT code. That relaxed the cell's atoms again at its volume, to 0.003 eV/Å, and found its force constants by perturbation theory, at 500 eV and the k-point (¼, ¼, ¼). They were interpolated to 4×4×4 wavevectors. The long-ranged forces of the Born charges are left out in this cell, where the filled and empty levels at that k-point, which may be a defect's, lie within 0.5 eV, and the levels there are smeared by 0.05 eV. A mode's diffusivity sums its couplings to the others by the heat flux, and we gave that sum's delta function a Gaussian's standard deviation of 2.5 meV, which is four spacings of the lower half of the modes. The modes have Bose–Einstein statistics, and the structure is frozen at every temperature. Anharmonicity, the long free paths of sound waves, any electrons' heat and a film's interfaces are left out.", "known_error": "It failed its check, and can read far too low. For 17 films of silicon nitride, silicon and carbon at room temperature, it gave a median 0.7 of the measured value, and 0.4 to 1.0 for eight in ten. It told them apart no better than one constant does. Hydrogenated silicon came out at a third of the measured value, and a bulk diamond-like carbon at under a tenth. Three carbon films read 0.8 to 1.5 at room temperature, and 0.4 to 0.9 at 100 K.", "at_300_k_w_per_m_k": 0.781, "along_x_y_and_z_at_300_k_w_per_m_k": [0.534, 1.1, 0.708], "by_temperature_w_per_m_k": {"100 K": 0.29, "150 K": 0.442, "200 K": 0.575, "250 K": 0.688, "300 K": 0.781, "400 K": 0.921, "500 K": 1.02, "600 K": 1.08}}, "notes_on_the_results": {"remarks": ["At this density 1 of the 6 melts ended with a large hole, or with no network that runs through the cell in all three directions, and is left out.", "The cells together hold free molecules, which a real film might lose: 1 C4H8, 1 CH4."]}, "run_times": ["r²SCAN+rVV10 relaxation, perturbation theory and Allen–Feldman sums in our DFT code (138 atoms): 705 s on 16 vCPUs (AMD EPYC)."]}